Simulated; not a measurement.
{"formula": "CaSeO4", "space_group": "I4_1/a", "property": "point defect", "of": {"defect": "C on O's site"}, "method": {"name": "DD-RSH-CAM supercell at one k-point, with the atoms held where r²SCAN left them after a search in PBEsol, and corrected for its size", "program": "VASP 6.6.1, with our DFT code for the band gap and the permittivities, and pydefect 0.10.1 for the correction", "known_error": "Four deep acceptors' levels were 0.4 to 1.2 eV deeper than measured."}, "notes": ["Charges from +4 to −2 were calculated, in a supercell of 60 atoms whose images lie 9.9 Å apart. There, at one mean-value k-point, away from Γ, VASP relaxed 22 defect structures with PBEsol, and then, with r²SCAN, the best at each charge that the defect held. A relaxation stops, often at its first step in the second functional, once it is predicted to gain under 4 meV more in the first or 8 meV in the second, and that gain is counted. One that runs out of steps may have up to 50 meV left. The size correction (after Kumagai and Oba) uses a static permittivity of 8.7 to 10.1 by axis.", "The remaining notes are on the crystal's structure and ground state.", "The gap in r²SCAN is typically 20 to 30% too narrow, by our tests."], "caution": "Some of these results are doubtful; see the notes after them.", "structure": {"origin_choice": 2, "cell": {"a": 5.055, "c": 11.631}, "sites": [["Ca", "4a", 0, 0.25, 0.125], ["Se", "4b", 0, 0.25, 0.625], ["O", "16f", 0.1319, 0.009, 0.7014]], "relaxed_in": "r²SCAN", "starting_structure": "a calculated one from the Materials Project"}, "values": {"stable_charges": null, "transition_levels": null}, "ground_state": {"method": "r²SCAN", "program": "our DFT code", "energy_above_hull_meV_per_atom": 0, "magnetic_order": "none"}, "notes_on_the_results": {"notes": ["VASP then ran DD-RSH-CAM on eight of the defect's structures and on the perfect cell, with the atoms held. Those are the states that were stable in r²SCAN or might become so, and the hybrid hasn't tested any other charge. The valence-band top is the perfect cell's highest level, moved by r²SCAN's step from its k-point to the true top, and the gap of 8.1 eV is DD-RSH-CAM's by our DFT code. DD-RSH-CAM's share of exact exchange falls from 100% at short range to 32% at long range, which is the inverse of the crystal's electronic permittivity, and is half way between at 0.3 Å.", "Its levels in DD-RSH-CAM aren't settled, since not every run finished soundly.", "Counting from the valence-band top, the study from r²SCAN's energies, in HSE06's gap of 5.8 eV, has (+4/+1) at 1.86 eV; (+1/0) at 4.29 eV; (0/−2) at 4.35 eV. That puts (+4/+1) 3.92 eV, (+1/0) 1.49 eV and (0/−2) 1.43 eV below HSE06's conduction-band bottom. Not all of that study's levels are settled.", "These further numbers aren't settled. By DD-RSH-CAM's own states, at +4, +3, +1, 0, −1 and −2, (+4/+1) lies 3.56 eV above the valence-band top, the metastable (+4/+3) lies 3.95 eV above the valence-band top, (+1/0) lies 2.69 eV below the conduction-band bottom and (0/−2) lies 1.87 eV below the conduction-band bottom.", "Another form of this crystal is 1 meV per atom lower, so this one may be unstable to a distortion that this supercell can't hold."]}, "run_times": {"this_property": ["Our DFT code, r²SCAN DFPT permittivity and Born charges with their ground state (12 atoms, 75 k-points, further k-points of its own for the field's response): 11 s on 16 vCPUs (AMD EPYC).", "Our DFT code, RPA@r²SCAN dielectric matrix at one q-point with its ground state (12 atoms, 9 k-points, 1,334 empty bands, 150 eV screening cutoff): 17 s on 16 vCPUs (AMD EPYC).", "Our DFT code, DD-RSH-CAM single point (12 atoms, 32 k-points): 17 s on 16 vCPUs (AMD EPYC).", "Our DFT code, DD-RSH-CAM's screened stand-in single point with band energies (12 atoms, 32 k-points, bands at 1 k-point): 24 s on 16 vCPUs (AMD EPYC).", "Our DFT code, r²SCAN single point (12 atoms, 75 k-points): 6 s on 4 vCPUs (AMD EPYC).", "Our DFT code, HSE06 single point with band energies (12 atoms, 32 k-points, bands at 1 k-point): 21 s on 16 vCPUs (AMD EPYC).", "Our DFT code, r²SCAN single point with band energies (12 atoms, 128 k-points, bands at 4 k-points): 9 s on 4 vCPUs (AMD EPYC).", "Our DFT code, r²SCAN DFPT Γ-point phonons, permittivity and Born charges with their ground state (12 atoms, 75 k-points, further k-points of its own for the field's response): 24 s on 16 vCPUs (Intel Xeon).", "pydefect, finite-size charge corrections, 34 runs: 2 to 3 s each on 4 vCPUs, summing to 71 s.", "Its runs, timed or not, include those on the perfect crystal, and the semilocal search for the defect's structures."]}}